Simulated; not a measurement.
{"formula": "Zr2Sb", "space_group": "I4/mmm", "property": "optical response and colour of a metal", "method": {"name": "r²SCAN", "program": "dft", "known_error": "In our tests on 21 metals, its reflectance near 633 nm missed the measured one by 4 percentage points in the median, but by 19 to 28 in copper, TiN and AuAl₂, and in an earlier test by 38 in VN."}, "notes": ["The spectrum is that of independent particles, without local fields or spin–orbit coupling. The free electrons' damping isn't calculated, but taken as 0.1 eV. The transitions between bands are smeared by 0.1 eV, and their lifetimes, which would smooth peaks and dips, are left out.", "A reflectance is a flat surface's at normal incidence, and the colour is that of its mirror reflection in daylight. They and ε are means over polarisations. The film is free-standing and has that mean ε, and the sunlight is AM1.5G. The sphere is far smaller than the wavelength, and a value for a range is a mean over photon energy.", "The lowest plasmon is taken as the first energy at which ε₁ rises through zero with an ε₂ under 2, or under 5 if that zero is sharp. The strongest peak of energy loss can lie far higher. Over 8 eV ε₁ often grazes zero, so the plasmon can be many eV wide, and another zero could have counted. Its energy hasn't been tested against measurement."], "values": {"unscreened_plasma_energy_of_free_electrons_eV": 3.65, "least_unscreened_plasma_energy_over_polarisations_eV": 2.54, "polarisation_of_plasmon_and_onset": "across c", "lowest_plasmon_eV": 17.51, "interband_onset_eV": null, "reflectance_percent": {"450 nm": 40, "550 nm": 47, "633 nm": 54, "650 nm": 55}, "permittivity_at_633_nm": {"ε1": -3.2, "ε2": 16}, "interband_ε2": {"0.5 eV": 45, "0.75 eV": 36, "1 eV": 32, "1.25 eV": 27, "1.5 eV": 28, "2 eV": 15, "3 eV": 11, "5 eV": 11}, "plasmonic_quality_−ε1/ε2_at_633_nm": 0.21, "colour_CIELAB": {"L*": 75, "a*": 2, "b*": 8, "C*": 8}, "sunlight_absorbed_by_an_opaque_piece_percent": 45, "daylight_through_a_10_nm_film_percent": 33, "width_of_hyperbolic_range_eV": 0.0, "absorption_of_a_small_sphere_in_water_um2_per_um3": {"400 to 700 nm": 18, "700 to 1350 nm": 5.2}, "mean_interband_ε2_from_800_to_2500_nm": 32}, "structure": {"cell": {"a": 4.134, "c": 15.932}, "sites": [["Zr", "4c", 0, 0.5, 0], ["Zr", "4e", 0, 0, 0.177], ["Sb", "4e", 0, 0, 0.3615]], "relaxed_in": "r²SCAN", "starting_structure": "a calculated one from the Materials Project"}, "ground_state": {"method": "r²SCAN", "program": "dft", "energy_above_hull_meV_per_atom": 0, "magnetic_order": "none"}, "notes_on_the_results": {"notes": ["The free electrons' plasma energy is 3.65 eV (4.1 across c and 2.5 along c). The plasmon is given for light polarised across c, where the crystal conducts best. That polarisation's ε₁ first rises through zero at 2.17 eV, but with an ε₂ of 12 that is too damped to count as a plasmon. The lowest zero that is sharp, or has little loss, is the plasmon at 17.51 eV.", "For light polarised across c, the ε₂ of the transitions between bands is already over 1 at 0.3 eV, the lowest energy that is looked at, so no onset is given. A clear window, in which it stays under 1 just above the plasmon, is looked for only where the plasmon lies under 5 eV.", "At 633 nm, depending on the polarisation, it reflects 52% across c and 58% along c, a contrast of 6 points.", "The absorption of a small sphere of it in water has no strong, clear peak between 0.5 and 5 eV, but rises to 39 μm² per μm³ by 5 eV. The sphere's plasmon needs ε₁ near −3.5 and a small ε₂.", "From 0.57 eV to 1.57 eV, ε₁ is negative for one polarisation and positive for another, and that is the widest of several such stretches. But to count as hyperbolic it has to be larger in size than ε₂ in both, and no such range is 0.05 eV wide. Within that stretch it comes nearest at 1.08 eV, where ε is −8.0 + 32i across c and 11 + 27i along c."]}, "run_times": {"this_property": ["r²SCAN single point with independent-particle optics (6 atoms, 512 k-points, 59 empty bands): 4.1 min on 4 vCPUs (AMD EPYC)."]}}